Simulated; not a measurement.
{"formula": "La15GdO24", "space_group": "C2", "property": "surface energy and band edges", "of": {"face": "(0 0 1)", "terminations": ["La3GdO6, with LaO2 at 1.75 Å beneath it as cut", "LaO2, with O at 0.14 Å beneath it as cut"]}, "method": {"name": "r²SCAN on a slab, with HSE06 for the band edges that are marked so", "program": "dft", "known_error": "Magnets with a gap are untested, and on ten faces of other crystals ionisation energies were on average 0.8 eV too low in r²SCAN and 0.4 eV off in HSE06, and up to 1.7 and 1.1 too low."}, "notes": ["The slab was started in the crystal's magnetic order, and no other was tried at the face.", "The band edges are the crystal's own, and leave out the face's states in the gap, which either side may hold.", "The moments are sizes, for each element's outermost atoms, however deep those lie. Each is within a sphere whose radius is about 0.4 of its atom's shortest bond, so a change in that bond at the face changes the value by that alone.", "The cut breaks 12.1 La–O (2.40 to 2.50 Å) and 1.1 Gd–O (2.32 Å) bonds per nm², for the two new faces together.", "The slab's two sides differ, so its energy and stress are their means, and any pair of numbers is in the order of the terminations.", "The slab's atoms weren't shaken in DFT, so any distortion that orders the orbitals at the face may have been missed. In our tests with a U on six faces whose ions have a choice of orbitals, shaking lowered two surface energies, by 12 and 23%.", "The slab is bare and stoichiometric. A learned potential (PET-OMat, with Tb for Gd) chose its cut and starting positions, from which r²SCAN relaxed it, with its middle held. A reconstruction may have been missed.", "The remaining notes are on the crystal's structure and ground state.", "The gap in r²SCAN is typically 20 to 30% too narrow, by our tests.", "r²SCAN can choose the wrong magnetic order, or give one to a crystal that really has none."], "caution": "Some of these results are doubtful; see the notes after them.", "values": {"mean_surface_energy_J_per_m2": 0.94, "ionisation_energy_eV": [4.5, 4.47], "electron_affinity_eV": [0.59, 0.56], "ionisation_energy_hse06_eV": [5.14, 5.12], "electron_affinity_hse06_eV": [0.17, 0.15], "filled_surface_states_above_valence_top_eV": 0.3, "empty_surface_states_below_conduction_bottom_eV": 0.4, "mean_tensile_surface_stress_averaged_over_directions_N_per_m": 0.1, "outer_atoms_move_out_from_slab_middle_A": [{"La": -0.11, "O": {"least": -0.41, "greatest": -0.05}, "Gd": -0.28}, {"O": -0.12, "La": -0.16}], "moment_within_spheres_of_topmost_atoms_μB": [{"Gd": 6.81}, {"Gd": 6.87}], "their_moment_within_spheres_in_the_crystal_μB": [{"Gd": 6.87}, {"Gd": 6.87}]}, "structure": {"cell": {"a": 16.01, "b": 11.339, "c": 11.338, "beta": 134.86}, "sites": [["La", "2a", 0, 0.0005, 0], ["La", "2a", 0, 0.5, 0], ["La", "2b", 0, 0.5573, 0.5], ["La", "4c", 0.0006, 0.2776, 0.7494], ["La", "4c", 0.0019, 0.7813, 0.7497], ["La", "4c", 0.2198, 0.0301, 0.4716], ["La", "4c", 0.2222, 0.5286, 0.973], ["La", "4c", 0.2493, 0.2775, 0.7768], ["La", "4c", 0.2484, 0.7808, 0.7193], ["Gd", "2b", 0, 0.0606, 0.5], ["O", "4c", 0.0974, 0.9126, 0.4916], ["O", "4c", 0.1025, 0.1506, 0.2134], ["O", "4c", 0.1024, 0.4068, 0.7128], ["O", "4c", 0.1022, 0.6507, 0.9911], ["O", "4c", 0.1256, 0.1346, 0.769], ["O", "4c", 0.129, 0.4184, 0.2776], ["O", "4c", 0.1282, 0.6415, 0.4794], ["O", "4c", 0.1289, 0.9182, 0.9823], ["O", "4c", 0.1348, 0.1758, 0.5162], ["O", "4c", 0.1394, 0.3799, 0.0175], ["O", "4c", 0.1405, 0.6762, 0.7617], ["O", "4c", 0.14, 0.8804, 0.2638]], "relaxed_in": "r²SCAN", "starting_structure": "a guess, made by putting other elements into another crystal's structure, and relaxing or resizing it with learned potentials", "slab": {"atoms": 120, "thickness_A": 24.1, "surface_cell": {"a": 9.81, "b": 9.81, "gamma": 109.4}}}, "ground_state": {"method": "r²SCAN", "program": "dft", "energy_above_hull_meV_per_atom": 5, "magnetic_order": "ferromagnetic", "kind_of_order_is_decided_in_this_method": false}, "notes_on_the_results": {"notes": ["The lowest of the face's empty states lies only 0.97 eV under the lower of the two vacuum levels. If it's on that side, it may reach well outside the face.", "Another cut of this face gives 0.92 J/m², as the mean of its two sides.", "The remaining notes are on the crystal's structure and ground state.", "The magnetic order is undecided, since the lowest states are too close to rank with confidence. The spins lie 9.8 Å or more apart and hardly couple, so they would be paramagnetic at all but the lowest temperatures."]}, "run_times": {"this_property": ["The learned potential PET-OMat, first guess at the structure, which DFT may not use (40 atoms): 8 s on 4 vCPUs (AMD EPYC).", "The learned potential PET-OMat, screening and relaxations of candidate slabs, 4 runs: from 94 s (at most 96 atoms, 1 face) to 9.7 min (at most 200 atoms, 7 faces) on 16 vCPUs (AMD EPYC), summing to 16 min.", "r²SCAN single point, 23 runs (spin-polarised): from 37 s (40 atoms, 3×3×3 k-mesh) to 12 min (240 atoms, 4 k-points, cell with vacuum) on 16 vCPUs (AMD EPYC), summing to 93 min.", "r²SCAN relaxation in a fixed cell, 10 runs (spin-polarised, cell with vacuum): from 2.1 min (80 atoms, 4 k-points, 5 steps) to 7.8 min (240 atoms, 1 k-point, 7 steps) on 16 vCPUs (AMD EPYC), summing to 38 min.", "r²SCAN single point with band energies (240 atoms, 4 k-points, bands at 14 k-points, spin-polarised, cell with vacuum): 13 min on 32 vCPUs (AMD EPYC).", "r²SCAN single point with band energies, 6 runs (spin-polarised): from 19 s (40 atoms, 2×2×2 k-mesh, bands at 1 k-point) to 13 min (120 atoms, 9 k-points, bands at 14 k-points, cell with vacuum) on 16 vCPUs (AMD EPYC), summing to 44 min.", "HSE06 single point (40 atoms, 2×2×2 k-mesh, spin-polarised): 58 s on 32 vCPUs (AMD EPYC).", "HSE06 single point, 5 runs (spin-polarised, cell with vacuum): from 6.9 min to 8.6 min (both of those: 80 atoms, 4 k-points) on 16 vCPUs (AMD EPYC), summing to 38 min.", "Together these used 69 vCPU-hours.", "These runs were for 5 cuts of its faces together."]}}